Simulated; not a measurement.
{"formula": "La2Ni2In", "space_group": "Pbam", "property": "dilute substitutional solute", "of": {"solute": "As"}, "method": {"name": "r²SCAN supercell, relaxed in a fixed cell and corrected for its strain", "program": "dft", "known_error": "In pure non-magnetic metals, plain r²SCAN missed 22 measured heats of solution by 0.13 eV on average and up to 0.5, 32 changes of volume by 0.6 Å³ and up to 3.8, with transition metals' the worst, and 18 bindings with a vacancy by 0.07 eV and up to 0.2, and all three heats at saturation were 0.3 to 0.7 eV too high; no compound was checked."}, "notes": ["One atom of As took the place of one of Ni or In or La in a supercell of 80 atoms that repeats every 10.9 Å, and the atoms were relaxed in the fixed cell. Each of five unlike sites was calculated.", "An element's sites are numbered in the order in which the structure lists them."], "structure": {"cell": {"a": 7.619, "b": 15.439, "c": 3.889}, "sites": [["La", "4g", 0.1099, 0.2162, 0], ["La", "4g", 0.2445, 0.9641, 0], ["Ni", "4h", 0.0551, 0.0744, 0.5], ["Ni", "4h", 0.1912, 0.8185, 0.5], ["In", "4h", 0.0737, 0.6284, 0.5]], "relaxed_in": "r²SCAN", "starting_structure": "a calculated one from the Materials Project"}, "values": {"replaces": "Ni", "site": ["Ni", "4h", 0.0551, 0.0744, 0.5], "heat_of_solution_from_its_element_eV": -2.47, "chemical_potential_of_the_replaced_atom_for_that_heat_from_its_element_eV": -0.35, "heat_of_solution_at_saturation_eV": 0.95, "change_of_volume_Å3_per_solute_atom": 9.5}, "ground_state": {"method": "r²SCAN", "program": "dft", "energy_above_hull_meV_per_atom": 0, "magnetic_order": "none"}, "notes_on_the_results": {"notes": ["Its heat of solution on Ni1 is −2.47 eV, counted from black As (space group Cmce, not its usual form), so dissolving it gives off heat. That is for the growth of the host that favours the solute most, with a chemical potential, counted from the element at 0 K, of −0.35 eV for Ni, in equilibrium with solid LaNi from the Materials Project and solid La₁₁Ni₄In₉ from the Materials Project. The heat would be −2.29 eV on Ni2, −2.25 eV on In, 0.64 eV on La2 and 0.67 eV on La1, in the growth that favours each. So those differences needn't be site preferences. The As prefers the site of Ni1 to that of In by 0.22 eV where the host is grown poorest in Ni, the site of Ni1 to that of In by 0.17 eV where it is poorest in In, and the site of Ni1 to that of In by 0.27 eV where it is poorest in La. At saturation the heat on Ni1 is 0.95 eV, with chemical potentials, counted from the elements at 0 K, of −3.30 eV for As and −0.24 eV for Ni, in equilibrium with solid LaAs from the Materials Project and solid LaNiIn from OQMD. That heat depends on how stable solid LaNiIn really is, for which only a predicted structure was used. The higher the heat at saturation, the less dissolves.", "With the As on Ni1, relaxing moves the nearest atoms: 2 Ni by 0.04 Å outwards. The As ends 0.13 Å off the site, and as nearest neighbours has 2 Ni at 2.42 to 2.47 Å. By the cell's stress and the host's bulk modulus, each atom of As would swell the crystal by 9.5 Å³, or 42% of a mean atom's volume. This state has no moments, and no run started with one on the solute.", "On Ni2 the As would change the volume by +9.7 Å³, and has 1 Ni at 2.42 Å and 6 La at 3.08 Å. On In it would change the volume by −6.4 Å³, and has 3 Ni at 2.62 to 3.50 Å and 8 La at 3.24 to 3.44 Å. On La2 it would change the volume by −10.6 Å³, ends 0.75 Å off the site, and has 5 Ni at 2.31 to 2.45 Å. On La1 it would change the volume by −14.2 Å³, ends 0.53 Å off the site, and has 6 Ni at 2.35 to 2.53 Å.", "No site between the atoms was calculated. Each cell was relaxed again after the As had been pushed 0.3 Å off its place, so that no symmetry could hold it. That lowered the cell's energy by 0.06 eV for the lone As on La2, and the results above are for that form. A lower form may still have been missed. Zero-point motion and the entropy of vibrations are left out."]}, "run_times": {"this_property": ["Choice of a supercell: 2 s on 16 vCPUs (AMD EPYC).", "r²SCAN single point, 17 runs: from 48 s (20 atoms, 432 k-points) to 7.9 min (80 atoms, 108 k-points) on 16 vCPUs, summing to 69 min.", "r²SCAN single point (80 atoms, 108 k-points): 8.4 min on 32 vCPUs (Intel Xeon).", "r²SCAN relaxation in a fixed cell, 16 runs (80 atoms, 8 k-points): from 64 s (4 steps) to 5.5 min (6 steps) on 16 vCPUs, summing to 41 min.", "Together these used 34 vCPU-hours.", "Its runs, timed or not, include those on the perfect crystal, but not any shared ones behind its elements' energies and its competing phases."]}}